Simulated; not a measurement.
{"formula": "NiTiTe2", "space_group": "Pmna", "property": "orbital make-up of the electronic states", "method": {"name": "r²SCAN+rVV10, with Löwdin's projections of the states", "program": "our DFT code", "known_error": "In our tests on 61 crystals, our DFT code and VASP agreed within 0.05 eV on a centre and 1 point on a share nine times in ten, but another choice of orbitals often changes a share by 10 to 60% of itself, and typically moves a centre by 0.1 eV, or by 0.3 for an early metal's d and 0.7 for a metal's p."}, "notes": ["Our DFT code projects the states on free atoms' orbitals, made orthogonal by Löwdin's method, and our own script averages over energy, so counts and shares are approximate.", "A shell's centre is the mean energy of the middle 80% of its filled states, over all its element's atoms, and its marks are the means around their 10% and 90% points. Its count includes its share of the bonds, so a formally empty shell has one too.", "Energies are from the Fermi level, and states are counted down to −12 eV, or −17 for Ti 3d, Te 5s and Te 5p. A shell may have gaps between its marks, so its centre is a mean and needn't be a level. Weight in a distant band can pull a mark far out, and the centre too.", "Densities of states are of both spins, and are converged to about 5%, except beside narrow peaks and in dips. Those at the Fermi level are averaged over about 0.1 eV, so beside a steep edge they take in its tail.", "The rest of the states lies in shells that aren't named, such as most elements' outer s, or in no orbital, as between the atoms. Most metals' empty p shells aren't projected on, so their neighbours' counts and shares take in part of that weight.", "These states are calculated without spin–orbit coupling, which would split Te 5p."], "structure": {"cell": {"a": 7.829, "b": 7.278, "c": 6.374}, "sites": [["Ni", "4h", 0, 0.119, 0.1386], ["Ti", "4e", 0.2849, 0, 0], ["Te", "4g", 0.25, 0.3134, 0.25], ["Te", "4h", 0, 0.2134, 0.7477]], "relaxed_in": "r²SCAN+rVV10", "starting_structure": "a calculated one from the Open Quantum Materials Database"}, "values": {"filled_shells": {"Ni 3d": {"electrons_per_atom": 8.9, "centre_eV": -2.1, "lower_mark_eV": -3.8, "upper_mark_eV": -0.7}, "Ti 3d": {"electrons_per_atom": 2.9, "centre_eV": -2.16, "lower_mark_eV": -5.6, "upper_mark_eV": -0.5}, "Te 5s": {"electrons_per_atom": 1.8, "centre_eV": -11.67, "lower_mark_eV": -12.6, "upper_mark_eV": -7.4}, "Te 5p": {"electrons_per_atom": 4.4, "centre_eV": -3.38, "lower_mark_eV": -5.5, "upper_mark_eV": -1.0}}, "states_at_the_fermi_level_per_eV_per_atom": 0.23, "mean_states_per_eV_per_atom_in_ranges_from_the_fermi_level": {"−1.5 to 0 eV": 0.97, "−0.3 to 0 eV": 0.37, "0 to 0.3 eV": 0.41, "0 to 1.5 eV": 0.63}, "shares_at_the_fermi_level_percent": {"Ti 3d": 47, "Te 5p": 28, "Ni 3d": 18, "Te 5s": 1, "the rest": 5}, "states_at_the_fermi_level_per_eV_per_atom_of_its_element": {"Ni 3d": 0.17, "Ti 3d": 0.44, "Te 5s": 0.006, "Te 5p": 0.13}}, "ground_state": {"method": "r²SCAN+rVV10", "program": "our DFT code", "energy_above_hull_meV_per_atom": 0, "magnetic_order": "none"}, "notes_on_the_results": {"notes": ["Within 1.5 eV of the Fermi level the density of states, per eV and atom and averaged over about 0.1 eV, is highest (1.67) at −1.45 eV. Within 1.5 eV of the Fermi level it is lowest (0.23) at −0.05 eV."]}, "run_times": {"this_property": ["Our DFT code, r²SCAN+rVV10 single point with density of states (16 atoms, 150 k-points, 891-point k-mesh for the density of states): 2.0 min on 16 vCPUs (Intel Xeon)."]}}